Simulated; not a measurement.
{"formula": "C14H16N14Zn", "space_group": "C2/m", "property": "Seebeck coefficient against doping and temperature", "of": {"carriers": "holes"}, "method": {"name": "Boltzmann equation at a constant relaxation time, on r²SCAN's bands with spin–orbit coupling and without rVV10", "program": "The DFT code and BoltzTraP2 26.3.1", "known_error": "In our only tests with gaps over 1 eV in r²SCAN, on three oxides and TiCoSb, whose gaps reach 2.2 eV, it fell short of all 14 measured coefficients, typically by a third."}, "notes": ["BoltzTraP2 interpolated the bands from 64 k-points that symmetry leaves distinct, and misses further points near the edges by about 1 meV.", "Each mass is that of one parabolic band with as many holes and the same conductivity or Seebeck coefficient.", "The values without an axis are for grains of all orientations side by side. In so low a symmetry the axes are the conductivity's principal ones, which are found anew at each doping and temperature.", "While one sign of carrier conducts, the coefficient depends on how the relaxation time changes with energy, and not on its length. The second set of values has scattering in proportion to the density of states, which in doped crystals missed measurements by more, nearly always falling short, and sometimes had the wrong sign.", "The highest power factor is sought among the dopings of 10¹⁷ to 10²¹ per cm³ that give the coefficient the carriers' own sign, and leave the Fermi level within 0.5 eV of the gap.", "Doping only moves the Fermi level in the static crystal's bands, which is crude at 10²¹ per cm³. Phonon drag and polarons are left out, and whether the crystal can be so doped or so heated isn't calculated.", "The remaining notes are on the crystal's structure and ground state.", "r²SCAN makes azides too stable beside N₂. So an azide can seem stable though the real one would release energy by giving off N₂.", "The gap in r²SCAN+rVV10 is typically 20 to 30% too narrow, by our tests."], "caution": "Some of these results are doubtful; see the notes after them.", "structure": {"cell": {"a": 16.014, "b": 9.037, "c": 6.915, "beta": 109.72}, "sites": [["Zn", "2a", 0, 0, 0], ["C", "4i", 0.2841, 0, 0.9599], ["C", "8j", 0.0943, 0.192, 0.7516], ["C", "8j", 0.1243, 0.2786, 0.0586], ["C", "8j", 0.1466, 0.3131, 0.7639], ["N", "4i", 0.0783, 0, 0.3205], ["N", "4i", 0.1566, 0, 0.3883], ["N", "4i", 0.234, 0, 0.4602], ["N", "8j", 0.0812, 0.171, 0.9364], ["N", "8j", 0.1651, 0.3674, 0.9599], ["H", "4i", 0.2252, 0, 1.005], ["H", "4i", 0.265, 0, 0.7928], ["H", "8j", 0.0658, 0.1196, 0.6225], ["H", "8j", 0.1286, 0.2956, 0.2162], ["H", "8j", 0.174, 0.3641, 0.6572]], "relaxed_in": "r²SCAN+rVV10", "starting_structure": "a measured one from the Crystallography Open Database"}, "values": {"net_doping_per_cm3": [1e+18, 1e+19, 1e+20, 1e+21], "seebeck_coefficient_microvolt_per_K": {"300 K": [720, 522, 322, 113], "600 K": [748, 550, 351, 145], "900 K": [768, 570, 371, 167]}, "seebeck_coefficient_with_scattering_by_density_of_states_microvolt_per_K": {"300 K": [720, 522, 323, 118], "600 K": [747, 548, 349, 142], "900 K": [766, 568, 369, 164]}, "seebeck_coefficient_by_axis_microvolt_per_K": {"best conducting": {"300 K": [717, 518, 319, 105], "600 K": [739, 541, 341, 133], "900 K": [758, 560, 361, 156]}, "second": {"300 K": [722, 523, 324, 118], "600 K": [751, 553, 354, 148], "900 K": [771, 573, 374, 170]}, "third": {"300 K": [735, 537, 338, 137], "600 K": [778, 580, 381, 180], "900 K": [797, 599, 400, 198]}}, "conductivity_over_relaxation_time_1e18_per_ohm_m_s": {"300 K": [0.003, 0.03, 0.29, 2.5], "600 K": [0.0018, 0.018, 0.18, 1.5], "900 K": [0.0012, 0.012, 0.12, 1.0]}, "conductivity_over_relaxation_time_by_axis_1e18_per_ohm_m_s": {"best conducting": {"300 K": [0.0052, 0.052, 0.51, 4.3], "600 K": [0.003, 0.03, 0.29, 2.4], "900 K": [0.0019, 0.019, 0.19, 1.6]}, "second": {"300 K": [0.0028, 0.028, 0.27, 2.3], "600 K": [0.0017, 0.017, 0.17, 1.4], "900 K": [0.0011, 0.011, 0.11, 0.98]}, "third": {"300 K": [0.001, 0.01, 0.099, 0.9], "600 K": [0.00074, 0.0074, 0.074, 0.67], "900 K": [0.00056, 0.0056, 0.056, 0.51]}}, "fermi_level_below_the_valence_band_top_eV": {"300 K": [-0.17, -0.11, -0.05, 0.02], "600 K": [-0.39, -0.27, -0.15, -0.02], "900 K": [-0.62, -0.44, -0.26, -0.07]}, "conductivity_mass_in_electron_masses": {"300 K": [9.4, 9.4, 9.6, 11], "600 K": [16, 16, 16, 19], "900 K": [24, 24, 24, 28]}, "seebeck_mass_in_electron_masses": {"300 K": [5.8, 5.8, 5.7, 4.2], "600 K": [3.6, 3.6, 3.5, 2.9], "900 K": [2.8, 2.8, 2.8, 2.4]}, "highest_power_factor_over_relaxation_time_1e10_W_per_m_K2_s": {"300 K": 4.5, "600 K": 3.6, "900 K": 3.0}, "doping_at_that_power_factor_per_cm3": {"300 K": 4e+20, "600 K": 5e+20, "900 K": 7e+20}, "seebeck_coefficient_at_that_power_factor_microvolt_per_K": {"300 K": 193, "600 K": 201, "900 K": 202}, "gap_of_these_bands_eV": 3.79}, "ground_state": {"method": "r²SCAN+rVV10", "program": "dft", "energy_above_hull_meV_per_atom": 251, "magnetic_order": "none"}, "notes_on_the_results": {"notes": ["The holes are so heavy that they may hop rather than move in bands, which the calculation assumes.", "The bands have a gap of 3.79 eV, against a gap of 3.80 eV without spin–orbit coupling.", "Within 0.3 eV of their top, the valence bands have maxima at a point near k = (0.25, 0, 0.15) (one valley), at the zone-boundary point k = (0, 0, 0.5) (one valley, 0.11 eV lower) and at the zone-boundary point k = (1, 0, 0) (one valley, 0.19 eV lower). Here k is in the reciprocal axes of the conventional cell. Valleys with a barrier of under 15 meV between them count as one."]}, "run_times": {"this_property": ["r²SCAN single point, 2 runs (45 atoms): 8 s (24 k-points) and 10 s (80 k-points) on 16 vCPUs (AMD EPYC).", "r²SCAN single point with band energies, 2 runs (45 atoms, 24 k-points): 9 s (bands at 15 k-points) and 13 s (bands at 65 k-points) on 16 vCPUs (AMD EPYC).", "r²SCAN+SOC single point with band energies, 2 runs (45 atoms, 24 k-points): 24 s (bands at 27 k-points) and 34 s (bands at 69 k-points) on 16 vCPUs.", "BoltzTraP2, band interpolation and Boltzmann transport (45 atoms, 15 bands, 64 irreducible k-points): 4 s on 4 vCPUs (AMD EPYC).", "BoltzTraP2, band interpolation and search for valleys (45 atoms, 15 bands, 64 irreducible k-points): 2 s on 4 vCPUs (AMD EPYC).", "Together these used 27 vCPU-minutes."]}}